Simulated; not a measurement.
{"formula": "C27H41NO8S", "space_group": "P1", "property": "electric field gradients and quadrupole couplings", "method": {"name": "r²SCAN+rVV10", "program": "dft", "known_error": "In our tests on 74 crystals, 83 quadrupole couplings of various elements lay typically 10% from the measured ones, and within 25% four times in five, though small ones can be far off."}, "notes": ["The gradients are for atoms at rest. Vzz is the tensor's principal value of largest size. A coupling is the size of eQVzz/h, for the isotope's tabulated quadrupole moment Q (Stone, IAEA, INDC(NDS)-0833, 2021). A site's number counts its element's sites in the structure's order.", "Our tests had no ²H, and no ¹⁴N in a molecule. Where water or a CH₃, NH₃ or NH₄ group turns, a measured coupling is an average, and can be far smaller.", "The remaining notes are on the crystal's structure and ground state.", "In a crystal of molecules, the gap in r²SCAN+rVV10 was typically 35 to 45% narrower than by G₀W₀ in our tests."], "caution": "Some of these results are doubtful; see the notes after them.", "structure": {"cell": {"a": 5.961, "b": 9.18, "c": 13.043, "alpha": 90.05, "beta": 98.72, "gamma": 108.33}, "sites": [["C", "1a", 0, 0, 0], ["C", "1a", 0.0226, 0.513, 0.9809], ["C", "1a", 0.1118, 0.4627, 0.0858], ["C", "1a", 0.1404, 0.3085, 0.5278], ["C", "1a", 0.1955, 0.668, 0.9591], ["C", "1a", 0.1484, 0.3711, 0.3475], ["C", "1a", 0.2237, 0.2417, 0.6217], ["C", "1a", 0.2304, 0.305, 0.4349], ["C", "1a", 0.254, 0.0952, 0.046], ["C", "1a", 0.325, 0.1304, 0.6265], ["C", "1a", 0.402, 0.067, 0.726], ["C", "1a", 0.3941, 0.6659, 0.7101], ["C", "1a", 0.5179, 0.236, 0.1898], ["C", "1a", 0.5427, 0.7171, 0.3028], ["C", "1a", 0.6335, 0.0287, 0.7288], ["C", "1a", 0.6142, 0.9808, 0.3793], ["C", "1a", 0.6377, 0.7787, 0.7013], ["C", "1a", 0.7065, 0.9617, 0.832], ["C", "1a", 0.7169, 0.8785, 0.3225], ["C", "1a", 0.7683, 0.519, 0.9723], ["C", "1a", 0.7812, 0.7085, 0.6428], ["C", "1a", 0.8506, 0.9086, 0.1528], ["C", "1a", 0.8869, 0.4489, 0.4431], ["C", "1a", 0.9226, 0.0729, 0.9006], ["C", "1a", 0.9615, 0.8841, 0.3792], ["C", "1a", 0.9669, 0.3816, 0.5304], ["C", "1a", 0.9777, 0.4445, 0.3514], ["H", "1a", -0.0066, 0.3528, 0.1053], ["H", "1a", 0.0722, 0.0982, 0.857], ["H", "1a", 0.0312, 0.8021, 0.3455], ["H", "1a", 0.087, 0.9998, 0.3785], ["H", "1a", 0.1241, 0.714, 0.8889], ["H", "1a", 0.1244, 0.5506, 0.1448], ["H", "1a", 0.2217, 0.7485, 0.025], ["H", "1a", 0.194, 0.2873, 0.6937], ["H", "1a", 0.2207, 0.3683, 0.2764], ["H", "1a", 0.2907, 0.4529, 0.0878], ["H", "1a", 0.2624, 0.9614, 0.7406], ["H", "1a", 0.3704, 0.659, 0.9504], ["H", "1a", 0.295, 0.7169, 0.7548], ["H", "1a", 0.2896, 0.6316, 0.6329], ["H", "1a", 0.3701, 0.253, 0.4326], ["H", "1a", 0.3497, 0.0785, 0.5558], ["H", "1a", 0.4263, 0.1493, 0.7908], ["H", "1a", 0.3708, 0.7203, 0.2617], ["H", "1a", 0.4445, 0.9823, 0.3349], ["H", "1a", 0.4139, 0.5633, 0.7474], ["H", "1a", 0.5099, 0.2546, 0.2711], ["H", "1a", 0.5665, 0.3449, 0.1521], ["H", "1a", 0.5122, 0.6654, 0.3769], ["H", "1a", 0.5545, 0.9243, 0.875], ["H", "1a", 0.5837, 0.9369, 0.4555], ["H", "1a", 0.6447, 0.1752, 0.1819], ["H", "1a", 0.611, 0.645, 0.2578], ["H", "1a", 0.6405, 0.408, 0.9846], ["H", "1a", 0.7106, 0.5557, 0.8961], ["H", "1a", 0.7388, 0.0978, 0.3908], ["H", "1a", 0.6789, 0.6656, 0.5661], ["H", "1a", 0.7759, 0.1316, 0.7136], ["H", "1a", 0.7657, 0.6025, 0.0317], ["H", "1a", 0.7292, 0.2068, 0.9526], ["H", "1a", 0.7539, 0.5057, 0.4467], ["H", "1a", 0.8157, 0.6124, 0.6841], ["H", "1a", 0.898, 0.3863, 0.6024], ["H", "1a", 0.9503, 0.7947, 0.634], ["H", "1a", 0.919, 0.5001, 0.2839], ["H", "1a", 0.9462, 0.8586, 0.46], ["H", "1a", 1.0004, 0.8844, 0.9806], ["O", "1a", 0.2789, 0.143, 0.1441], ["O", "1a", 0.4143, 0.1241, 0.9946], ["O", "1a", 0.6125, 0.9126, 0.6515], ["O", "1a", 0.7367, 0.9507, 0.2205], ["O", "1a", 0.7735, 0.8345, 0.8018], ["O", "1a", 0.8358, 0.9954, 0.0696], ["O", "1a", 0.8935, 0.414, 0.7819], ["O", "1a", 0.9502, 0.8119, 0.1595], ["N", "1a", 0.8853, 0.216, 0.9265], ["S", "1a", 0.0339, 0.3774, 0.8771]], "relaxed_in": "r²SCAN+rVV10", "starting_structure": "a measured one from the Crystallography Open Database"}, "values": {"sites": {"C1": {"Vzz_1e21_V_per_m2": 4.19, "asymmetry": 0.39}, "C2": {"Vzz_1e21_V_per_m2": 1.83, "asymmetry": 0.08}, "C3": {"Vzz_1e21_V_per_m2": 0.71, "asymmetry": 0.7}, "C4": {"Vzz_1e21_V_per_m2": 3.01, "asymmetry": 0.21}, "C5": {"Vzz_1e21_V_per_m2": 0.86, "asymmetry": 0.2}, "C6": {"Vzz_1e21_V_per_m2": 2.9, "asymmetry": 0.17}, "C7": {"Vzz_1e21_V_per_m2": 2.4, "asymmetry": 0.61}, "C8": {"Vzz_1e21_V_per_m2": 2.62, "asymmetry": 0.21}, "C9": {"Vzz_1e21_V_per_m2": 3.52, "asymmetry": 0.96}, "C10": {"Vzz_1e21_V_per_m2": 2.81, "asymmetry": 0.51}, "C11": {"Vzz_1e21_V_per_m2": -0.56, "asymmetry": 0.48}, "C12": {"Vzz_1e21_V_per_m2": 0.47, "asymmetry": 0.37}, "C13": {"Vzz_1e21_V_per_m2": 5.25, "asymmetry": 0.11}, "C14": {"Vzz_1e21_V_per_m2": 0.59, "asymmetry": 0.12}, "C15": {"Vzz_1e21_V_per_m2": 3.73, "asymmetry": 0.24}, "C16": {"Vzz_1e21_V_per_m2": 0.89, "asymmetry": 0.23}, "C17": {"Vzz_1e21_V_per_m2": 3.9, "asymmetry": 1.0}, "C18": {"Vzz_1e21_V_per_m2": 3.47, "asymmetry": 0.16}, "C19": {"Vzz_1e21_V_per_m2": 5.49, "asymmetry": 0.04}, "C20": {"Vzz_1e21_V_per_m2": 0.98, "asymmetry": 0.47}, "C21": {"Vzz_1e21_V_per_m2": 0.72, "asymmetry": 0.92}, "C22": {"Vzz_1e21_V_per_m2": -2.04, "asymmetry": 0.99}, "C23": {"Vzz_1e21_V_per_m2": 3.0, "asymmetry": 0.18}, "C24": {"Vzz_1e21_V_per_m2": 2.35, "asymmetry": 0.63}, "C25": {"Vzz_1e21_V_per_m2": 0.88, "asymmetry": 0.39}, "C26": {"Vzz_1e21_V_per_m2": 3.1, "asymmetry": 0.1}, "C27": {"Vzz_1e21_V_per_m2": 2.66, "asymmetry": 0.24}, "H1": {"Vzz_1e21_V_per_m2": 2.8, "asymmetry": 0.04, "isotope": "2H", "quadrupole_coupling_size_MHz": 0.194, "highest_NQR_line_MHz": 0.147}, "H2": {"Vzz_1e21_V_per_m2": 2.6, "asymmetry": 0.04, "isotope": "2H", "quadrupole_coupling_size_MHz": 0.179, "highest_NQR_line_MHz": 0.136}, "H3": {"Vzz_1e21_V_per_m2": 2.83, "asymmetry": 0.04, "isotope": "2H", "quadrupole_coupling_size_MHz": 0.196, "highest_NQR_line_MHz": 0.149}, "H4": {"Vzz_1e21_V_per_m2": 2.81, "asymmetry": 0.03, "isotope": "2H", "quadrupole_coupling_size_MHz": 0.194, "highest_NQR_line_MHz": 0.147}, "H5": {"Vzz_1e21_V_per_m2": 2.75, "asymmetry": 0.02, "isotope": "2H", "quadrupole_coupling_size_MHz": 0.19, "highest_NQR_line_MHz": 0.144}, "H6": {"Vzz_1e21_V_per_m2": 2.79, "asymmetry": 0.02, "isotope": "2H", "quadrupole_coupling_size_MHz": 0.193, "highest_NQR_line_MHz": 0.146}, "H7": {"Vzz_1e21_V_per_m2": 2.75, "asymmetry": 0.02, "isotope": "2H", "quadrupole_coupling_size_MHz": 0.19, "highest_NQR_line_MHz": 0.144}, "H8": {"Vzz_1e21_V_per_m2": 2.81, "asymmetry": 0.07, "isotope": "2H", "quadrupole_coupling_size_MHz": 0.194, "highest_NQR_line_MHz": 0.149}, "H9": {"Vzz_1e21_V_per_m2": 2.92, "asymmetry": 0.07, "isotope": "2H", "quadrupole_coupling_size_MHz": 0.202, "highest_NQR_line_MHz": 0.155}, "H10": {"Vzz_1e21_V_per_m2": 2.8, "asymmetry": 0.03, "isotope": "2H", "quadrupole_coupling_size_MHz": 0.193, "highest_NQR_line_MHz": 0.147}, "H11": {"Vzz_1e21_V_per_m2": 2.66, "asymmetry": 0.03, "isotope": "2H", "quadrupole_coupling_size_MHz": 0.184, "highest_NQR_line_MHz": 0.139}, "H12": {"Vzz_1e21_V_per_m2": 2.75, "asymmetry": 0.03, "isotope": "2H", "quadrupole_coupling_size_MHz": 0.19, "highest_NQR_line_MHz": 0.144}, "H13": {"Vzz_1e21_V_per_m2": 2.88, "asymmetry": 0.03, "isotope": "2H", "quadrupole_coupling_size_MHz": 0.199, "highest_NQR_line_MHz": 0.15}, "H14": {"Vzz_1e21_V_per_m2": 2.8, "asymmetry": 0.03, "isotope": "2H", "quadrupole_coupling_size_MHz": 0.194, "highest_NQR_line_MHz": 0.147}, "H15": {"Vzz_1e21_V_per_m2": 2.86, "asymmetry": 0.07, "isotope": "2H", "quadrupole_coupling_size_MHz": 0.198, "highest_NQR_line_MHz": 0.152}, "H16": {"Vzz_1e21_V_per_m2": 2.84, "asymmetry": 0.06, "isotope": "2H", "quadrupole_coupling_size_MHz": 0.196, "highest_NQR_line_MHz": 0.15}, "H17": {"Vzz_1e21_V_per_m2": 2.7, "asymmetry": 0.05, "isotope": "2H", "quadrupole_coupling_size_MHz": 0.187, "highest_NQR_line_MHz": 0.142}, "H18": {"Vzz_1e21_V_per_m2": 2.78, "asymmetry": 0.03, "isotope": "2H", "quadrupole_coupling_size_MHz": 0.192, "highest_NQR_line_MHz": 0.146}, "H19": {"Vzz_1e21_V_per_m2": 2.8, "asymmetry": 0.03, "isotope": "2H", "quadrupole_coupling_size_MHz": 0.193, "highest_NQR_line_MHz": 0.147}, "H20": {"Vzz_1e21_V_per_m2": 2.8, "asymmetry": 0.02, "isotope": "2H", "quadrupole_coupling_size_MHz": 0.193, "highest_NQR_line_MHz": 0.146}, "H21": {"Vzz_1e21_V_per_m2": 2.82, "asymmetry": 0.09, "isotope": "2H", "quadrupole_coupling_size_MHz": 0.195, "highest_NQR_line_MHz": 0.15}, "H22": {"Vzz_1e21_V_per_m2": 2.76, "asymmetry": 0.1, "isotope": "2H", "quadrupole_coupling_size_MHz": 0.191, "highest_NQR_line_MHz": 0.148}, "H23": {"Vzz_1e21_V_per_m2": 2.81, "asymmetry": 0.03, "isotope": "2H", "quadrupole_coupling_size_MHz": 0.194, "highest_NQR_line_MHz": 0.147}, "H24": {"Vzz_1e21_V_per_m2": 2.54, "asymmetry": 0.04, "isotope": "2H", "quadrupole_coupling_size_MHz": 0.175, "highest_NQR_line_MHz": 0.133}, "H25": {"Vzz_1e21_V_per_m2": 2.71, "asymmetry": 0.04, "isotope": "2H", "quadrupole_coupling_size_MHz": 0.188, "highest_NQR_line_MHz": 0.143}, "H26": {"Vzz_1e21_V_per_m2": 2.69, "asymmetry": 0.1, "isotope": "2H", "quadrupole_coupling_size_MHz": 0.186, "highest_NQR_line_MHz": 0.144}, "H27": {"Vzz_1e21_V_per_m2": 2.81, "asymmetry": 0.02, "isotope": "2H", "quadrupole_coupling_size_MHz": 0.194, "highest_NQR_line_MHz": 0.147}, "H28": {"Vzz_1e21_V_per_m2": 2.77, "asymmetry": 0.04, "isotope": "2H", "quadrupole_coupling_size_MHz": 0.191, "highest_NQR_line_MHz": 0.145}, "H29": {"Vzz_1e21_V_per_m2": 2.78, "asymmetry": 0.04, "isotope": "2H", "quadrupole_coupling_size_MHz": 0.192, "highest_NQR_line_MHz": 0.146}, "H30": {"Vzz_1e21_V_per_m2": 2.76, "asymmetry": 0.04, "isotope": "2H", "quadrupole_coupling_size_MHz": 0.191, "highest_NQR_line_MHz": 0.145}, "H31": {"Vzz_1e21_V_per_m2": 2.85, "asymmetry": 0.04, "isotope": "2H", "quadrupole_coupling_size_MHz": 0.197, "highest_NQR_line_MHz": 0.15}, "H32": {"Vzz_1e21_V_per_m2": 2.59, "asymmetry": 0.04, "isotope": "2H", "quadrupole_coupling_size_MHz": 0.179, "highest_NQR_line_MHz": 0.136}, "H33": {"Vzz_1e21_V_per_m2": 2.72, "asymmetry": 0.02, "isotope": "2H", "quadrupole_coupling_size_MHz": 0.188, "highest_NQR_line_MHz": 0.142}, "H34": {"Vzz_1e21_V_per_m2": 3.32, "asymmetry": 0.2, "isotope": "2H", "quadrupole_coupling_size_MHz": 0.23, "highest_NQR_line_MHz": 0.184}, "H35": {"Vzz_1e21_V_per_m2": 2.91, "asymmetry": 0.06, "isotope": "2H", "quadrupole_coupling_size_MHz": 0.201, "highest_NQR_line_MHz": 0.154}, "H36": {"Vzz_1e21_V_per_m2": 2.67, "asymmetry": 0.03, "isotope": "2H", "quadrupole_coupling_size_MHz": 0.185, "highest_NQR_line_MHz": 0.14}, "H37": {"Vzz_1e21_V_per_m2": 2.72, "asymmetry": 0.07, "isotope": "2H", "quadrupole_coupling_size_MHz": 0.188, "highest_NQR_line_MHz": 0.144}, "H38": {"Vzz_1e21_V_per_m2": 2.83, "asymmetry": 0.03, "isotope": "2H", "quadrupole_coupling_size_MHz": 0.196, "highest_NQR_line_MHz": 0.148}, "H39": {"Vzz_1e21_V_per_m2": 2.9, "asymmetry": 0.06, "isotope": "2H", "quadrupole_coupling_size_MHz": 0.2, "highest_NQR_line_MHz": 0.153}, "H40": {"Vzz_1e21_V_per_m2": 2.8, "asymmetry": 0.04, "isotope": "2H", "quadrupole_coupling_size_MHz": 0.194, "highest_NQR_line_MHz": 0.147}, "H41": {"Vzz_1e21_V_per_m2": 2.62, "asymmetry": 0.07, "isotope": "2H", "quadrupole_coupling_size_MHz": 0.181, "highest_NQR_line_MHz": 0.139}, "O1": {"Vzz_1e21_V_per_m2": 15.3, "asymmetry": 0.3, "isotope": "17O", "quadrupole_coupling_size_MHz": 9.48, "highest_NQR_line_MHz": 2.8}, "O2": {"Vzz_1e21_V_per_m2": -14.4, "asymmetry": 0.08, "isotope": "17O", "quadrupole_coupling_size_MHz": 8.9, "highest_NQR_line_MHz": 2.67}, "O3": {"Vzz_1e21_V_per_m2": -19.2, "asymmetry": 0.9, "isotope": "17O", "quadrupole_coupling_size_MHz": 11.9, "highest_NQR_line_MHz": 3.18}, "O4": {"Vzz_1e21_V_per_m2": 15.9, "asymmetry": 0.37, "isotope": "17O", "quadrupole_coupling_size_MHz": 9.87, "highest_NQR_line_MHz": 2.89}, "O5": {"Vzz_1e21_V_per_m2": -18.7, "asymmetry": 0.87, "isotope": "17O", "quadrupole_coupling_size_MHz": 11.6, "highest_NQR_line_MHz": 3.13}, "O6": {"Vzz_1e21_V_per_m2": 17.1, "asymmetry": 0.65, "isotope": "17O", "quadrupole_coupling_size_MHz": 10.6, "highest_NQR_line_MHz": 2.97}, "O7": {"Vzz_1e21_V_per_m2": 13.6, "asymmetry": 0.42, "isotope": "17O", "quadrupole_coupling_size_MHz": 8.39, "highest_NQR_line_MHz": 2.44}, "O8": {"Vzz_1e21_V_per_m2": -13.4, "asymmetry": 0.35, "isotope": "17O", "quadrupole_coupling_size_MHz": 8.29, "highest_NQR_line_MHz": 2.43}, "N": {"Vzz_1e21_V_per_m2": -11.0, "asymmetry": 0.25, "Vzz_axis": "at 82° to the line to its nearest atom, an H", "isotope": "14N", "quadrupole_coupling_size_MHz": 5.46, "highest_NQR_line_MHz": 4.44}, "S": {"Vzz_1e21_V_per_m2": -20.1, "asymmetry": 0.48, "isotope": "33S", "quadrupole_coupling_size_MHz": 33.7, "highest_NQR_line_MHz": 17.5}}}, "ground_state": {"method": "r²SCAN+rVV10", "program": "dft", "energy_above_hull_meV_per_atom": 164, "magnetic_order": "none"}, "notes_on_the_results": {"notes": ["By Löwdin's projections, N's p orbital along the axis of Vzz holds 1.78 electrons, and the two across it 1.24 each on average. These counts move charge from anions to cations, so they compare only between sites with like neighbours, and to about 0.03 electron. In our tests such counts followed large changes of a gradient, but not always those of about 10%.", "Where the asymmetry is near 1, Vzz's sign and axis say little.", "The remaining notes are on the crystal's structure and ground state.", "The crystal's relaxation moved far from the starting structure.", "Its volume ends 9% smaller than in the measured structure from which it began. The calculation leaves out thermal and zero-point expansion."]}, "run_times": {"this_property": ["r²SCAN+rVV10 single point with electric field gradients (78 atoms, 72 k-points): 52 s on 16 vCPUs (AMD EPYC).", "r²SCAN+rVV10 single point (78 atoms, 72 k-points): 2.1 min on 16 vCPUs (AMD EPYC).", "Together these used 47 vCPU-minutes."]}}